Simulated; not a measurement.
{"formula": "CaF2", "space_group": "Fm-3m", "property": "sound speeds, the Debye temperature, and rough estimates of the thermal conductivity", "method": {"name": "Christoffel's equation for sound, starting from the crystal as relaxed in rev-vdW-DF2", "program": "VASP 6.6.1", "run_in": "rev-vdW-DF2", "by_quantity": ["Debye temperature, longitudinal speed of sound, transverse speed of sound: rev-vdW-DF2, from the elastic constants"], "in_general": "The elastic constants, from strained cells in the ground state's own method, give the speeds and the Debye temperature. Cahill's model gives the conductivity of a glass, and Slack's formula a rough one for the crystal, with no scattering calculated and the anharmonicity guessed from Poisson's ratio. In our test on 51 measured crystals, with r²SCAN's elastic constants, Slack's was typically off by a factor of 2.6, either way. The ground state's own program gives the stresses. Our own scripts fit the elastic constants to them, and apply the published formulas."}, "values": {"longitudinal_sound_speed_of_a_polycrystal_in_km/s": 6.59, "shear_sound_speed_of_a_polycrystal_in_km/s": 3.59, "Debye_mean_of_the_sound_speeds_in_km/s": 3.97, "highest_sound_speed_in_any_direction_in_km/s": 7.14, "lowest_sound_speed_in_any_direction_in_km/s": 3.17, "acoustic_impedance_of_a_polycrystal_in_MRayl": 21.0, "Debye_temperature_from_the_elastic_constants_in_K": 496, "least_lattice_thermal_conductivity_at_300_K_by_Cahill's_model_in_W/(m_K)": 1.13, "lattice_thermal_conductivity_at_300_K_by_Slack's_formula_in_W/(m_K)": 13.1}, "structure": {"cell": {"a": 5.456}, "sites": [["Ca", "4a", 0, 0, 0], ["F", "8c", 0.25, 0.25, 0.25]], "relaxed_in": "rev-vdW-DF2", "starting_structure": "a measured one from the Crystallography Open Database"}, "notes_on_the_results": {"notes": ["Sound, from the elastic constants by VASP's rev-vdW-DF2: in a polycrystal 6.59 km/s lengthwise and 3.59 in shear, from a bulk modulus of 83.6 GPa, a shear modulus of 41.2 GPa and a density of 3.19 g/cm³. Its acoustic impedance is 21.0 MRayl.", "The three waves' speeds in km/s are 7.14, 3.17 and 3.17 along a. Over all directions they range from 3.17 to 7.14.", "Debye temperature: 496 K, from a mean speed of 3.97 km/s, which is over the single crystal's directions and weights the slowest waves most.", "Cahill's model gives 1.13 W/(m K) at 300 K for the conductivity that its lattice would have as a glass, which is roughly the least that it could have.", "Slack's formula gives 13 W/(m K) at 300 K, for 3 atoms in the primitive cell and a Grüneisen parameter of 1.70, which is only guessed from Poisson's ratio, 0.29. No scattering of phonons was calculated."]}, "run_times": {"this_calculation": ["The learned potential PET-OMat, finite-difference Hessian to precondition DFT's relaxation, 2 runs (3 atoms): 8 to 9 s each on 4 vCPUs (AMD EPYC).", "VASP, rev-vdW-DF2 relaxation in a fixed cell for the elastic constants, 2 runs (3 atoms, 432 k-points, 2 steps): 29 to 45 s each on 16 vCPUs.", "Together these used 21 vCPU-minutes."]}}